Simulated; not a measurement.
{"reaction": "Co(MeCp)(CO)2 + NH3 → Co(NH2)(CO)2 + MeCpH", "what": "Exchange of MeCp in dicarbonyl(methylcyclopentadienyl)cobalt with NH3, in the gas", "ligands": {"MeCp": "methylcyclopentadienyl", "CO": "carbonyl", "NH2": "amido"}, "about": "Each species is calculated as one uncharged molecule in vacuum, in its lowest form found, whatever its form in a real solid, liquid or vapour. Molecules are chosen to fill series, and some have never been made.", "series": ["Exchange of MeCp in M(MeCp)(CO)2 with NH3, in the gas", "Exchange of X in Co(CO)2X with NH3, in the gas"], "method": {"program": "The DFT code, in Gaussian basis sets, with all electrons and scalar relativity (X2C).", "structures": "Shapes, conformers and spins were searched with the learned potential OrbMol-v2. The lowest few of each spin were then relaxed in PBE0-D3(BJ), which also gave the harmonic vibrations. That used x2c-TZVPPall on C and H, and the energies' basis on other atoms.", "energies": "Single points on those structures, each with a search for lower electronic states, in x2c-TZVPPall (quadruple zeta from K on) with added diffuse functions, and with no counterpoise correction. Open shells are unrestricted, and so is a singlet where that lowers it. Each species has the spin that is lowest in ωB97M-V, which is the main method. ωB97M(2) is a double hybrid. Its second-order term can fail badly for a partly filled d shell, above all in the first row.", "CCSD(T)": "On restricted Hartree–Fock orbitals, in x2c-TZVPPall, plus MP2's change on going to x2c-QZVPPall with added diffuse functions. Hf to Hg instead have cc-pwCVTZ-PP and cc-pwCVQZ-PP, with core potentials. The valence is correlated, with any shells just under it, and the rest is frozen. It isn't extrapolated to a complete basis.", "thermal_terms": "An ideal gas at 1 bar, of rigid rotors with PBE0-D3(BJ)'s unscaled harmonic vibrations. The entropy of modes under about 100 cm⁻¹ is damped by Grimme's formula. Only one conformer counts, so entropies and free energies of floppy molecules are rough. All the methods share these terms, and the spin–orbit shift.", "charges_and_bond_orders": "Intrinsic charges and spin populations come from the DFT code's own form of intrinsic atomic orbitals, and bond orders are Wiberg–Mayer indices in similar orbitals.", "spin_orbit_coupling": "Only degenerate radicals' first-order lowering is counted, from their PBE0 orbitals, or for a free atom from the DFT code's built-in PBE atom."}, "check_against_measurements": "This reaction counts as unchecked, as the check had too few cases like it. On 30 measured exchange enthalpies (nearly all the mean, per ligand, of replacing all of a centre's halides, methyls or hydrides with HF or water), ωB97M-V is off by a mean of 5 kJ/mol (11%), and passes the marks that were set beforehand.", "check_of_the_search": "Of 139 random reactions that were searched again, with 2.5 times the effort and other random starts, 0 of 263 species and 2 of 32 saddles came out over 4 kJ/mol lower. The largest fall in a barrier was 41 kJ/mol (13%). The reaction enthalpies moved by a mean of 0.1 kJ/mol (0.04%). That leaves out 1 whose repeat hadn't ended.", "doubts": ["Some of these results are doubtful; see the notes after them."], "products_less_reactants": {"enthalpy_at_298_K_kJ_per_mol": {"ωB97M-V": 172.3, "PBE0-D3(BJ)": 176.3, "r²SCAN-D4": 212.6, "ωB97M(2)": 369.5, "CCSD(T)": 247.7}, "agreement": "The 5 values agree on its sign. They span 197 kJ/mol, or 114% of ωB97M-V's.", "its_parts_kJ_per_mol": {"ωB97M-V electronic energy": 182.3, "spin–orbit shift": 0.0, "PBE0-D3(BJ) zero-point energy": -11.4, "heating to 298 K": 1.4}, "PBE0-D3(BJ)_entropy_at_298_K_J_per_mol_K": 72, "ωB97M-V_Gibbs_energy_at_1_bar_kJ_per_mol": {"298 K": 151, "500 K": 136, "700 K": 120}, "D3(BJ)_dispersion's_part_of_PBE0's_value_kJ_per_mol": 10.3}, "barrier": {"path": "One step, in the reactant's spin, in which one molecule of the co-reactant binds to the centre, and passes a hydrogen to the leaving ligand's donor atom. No other mechanism was searched, and one may be faster. No saddle in the product's spin was searched, nor the crossing to it, so the real rate may be higher or lower by powers of ten. Any complex of the two reactants isn't calculated here. Where a Lewis acid meets a base such as NH3 or H2O, the barrier from their complex can be higher by 100 kJ/mol or more.", "search": "It's the lowest found in 16 tries with the learned potential OrbMol-v2, refined in PBE0-D3(BJ). It was followed downhill to both sides in PBE0-D3(BJ) too.", "check_against_measurements": "This kind of step is unchecked, as the check had no such case. A check on 9 measured activation energies (of β-hydride elimination from alkyls of B, Al and Ga, and of the decay of SiH4, Si2H6 and GeH4) missed its marks, as only 5 gave a saddle in PBE0. With ωB97M-V added for such saddles, 9 of the same cases give one, and ωB97M-V is off by a mean of 10 kJ/mol (6.3%), and most on Si2H6, whose saddle lies under its products. Its changes between like molecules are 83% off, and too few are clear for a verdict.", "notes": ["The saddle is a singlet, and leads to products of that spin or to their complex. Reaching the triplet product needs a change of spin, and a saddle in that spin may lie lower."], "from_the_separate_reactants_to_the_saddle_without_tunnelling": {"enthalpy_at_298_K_kJ_per_mol": {"ωB97M-V": 190.6, "PBE0-D3(BJ)": 172.6, "r²SCAN-D4": 167.7, "ωB97M(2)": 218.6, "CCSD(T)": 196.7}, "agreement": "The 5 values agree on its sign. They span 51 kJ/mol, or 27% of ωB97M-V's.", "its_parts_kJ_per_mol": {"ωB97M-V electronic energy": 197.9, "spin–orbit shift": 0.0, "PBE0-D3(BJ) zero-point energy": -3.6, "heating to 298 K": -3.6}, "PBE0-D3(BJ)_entropy_at_298_K_J_per_mol_K": -148, "ωB97M-V_Gibbs_energy_at_1_bar_kJ_per_mol": {"298 K": 235, "500 K": 266, "700 K": 297}, "D3(BJ)_dispersion's_part_of_PBE0's_value_kJ_per_mol": -12.0}, "saddle_in_PBE0-D3(BJ)": {"imaginary_wavenumber_cm⁻¹": 446, "breaking": [{"bond": "N–H", "length_Å": 1.603, "order": 0.23}, {"bond": "Co–C", "length_Å": 3.168, "order": 0.02}], "forming": [{"bond": "C–H", "length_Å": 1.194, "order": 0.62}, {"bond": "Co–N", "length_Å": 1.905, "order": 0.5}], "moving_hydrogen's_intrinsic_charge_e": 0.24, "centre's_intrinsic_charge_e": 0.58, "atoms_Å": "Co 0.000 0.000 0.000; C -1.279 -2.897 0.088; C -0.053 -3.337 -0.598; C -0.050 -4.195 -1.809; C 1.007 -2.705 -0.031; C 0.547 -1.939 1.114; C -0.821 -2.082 1.211; H -2.112 -3.581 0.227; H 0.963 -4.364 -2.174; H -0.509 -5.167 -1.607; H -0.629 -3.732 -2.614; H 2.033 -2.761 -0.366; H 1.187 -1.583 1.907; H -1.442 -1.721 2.018; C 1.387 0.524 0.891; O 2.297 0.921 1.456; C -0.085 1.501 -0.790; O -0.158 2.509 -1.323; N -1.513 -0.486 -1.050; H -1.623 -2.038 -0.667; H -2.378 -0.221 -0.584; H -1.580 -0.075 -1.976"}}, "rates": {"method": "Transition-state theory for this one path, with no tunnelling or recrossing, for a free precursor molecule in 100 Pa of the co-reactant. It's capped where the step or its reverse would outrun the collisions of hard spheres 5 Å across. Where the two bind by over about 90 kJ/mol, most of the precursor can be held as their complex, and reacts more slowly than this. No saddle in the product's spin was searched, nor the crossing to it, so the real rate may be higher or lower by powers of ten. It's the forward rate alone, in the high-pressure limit, so a small molecule at a reactor's pressure can be far slower, and a surface far faster. The rates aren't checked against measurements, and an error of 10 kJ/mol changes one 8-fold at 300 °C. The methods share their entropies, whose error can be tenfold too, and isn't in the spread.", "200 °C": {"log10_of_the_rate_per_s": {"ωB97M-V": -18.9, "PBE0-D3(BJ)": -16.9, "r²SCAN-D4": -16.4, "ωB97M(2)": -30.2, "CCSD(T)": -19.6}, "spread_across_methods_in_powers_of_ten": 13.9, "in_ωB97M-V": {"set_by": "the saddle", "ΔH_kJ_per_mol": 191, "log10_of_the_prefactor_of_exp(−ΔH/RT)_per_s": 2.2}}, "300 °C": {"log10_of_the_rate_per_s": {"ωB97M-V": -15.2, "PBE0-D3(BJ)": -13.5, "r²SCAN-D4": -13.1, "ωB97M(2)": -23.1, "CCSD(T)": -15.7}, "spread_across_methods_in_powers_of_ten": 10.0, "in_ωB97M-V": {"set_by": "the saddle", "ΔH_kJ_per_mol": 192, "log10_of_the_prefactor_of_exp(−ΔH/RT)_per_s": 2.3}}, "400 °C": {"log10_of_the_rate_per_s": {"ωB97M-V": -12.6, "PBE0-D3(BJ)": -11.2, "r²SCAN-D4": -10.8, "ωB97M(2)": -18.1, "CCSD(T)": -13.0}, "spread_across_methods_in_powers_of_ten": 7.3, "in_ωB97M-V": {"set_by": "the saddle", "ΔH_kJ_per_mol": 192, "log10_of_the_prefactor_of_exp(−ΔH/RT)_per_s": 2.4}}}, "species": [{"species": "Co(MeCp)(CO)2", "name": "dicarbonyl(methylcyclopentadienyl)cobalt", "formula": "C8H7CoO2", "spin": "singlet", "spins_tried": ["singlet", "triplet"], "starts_relaxed": {"by the learned potential": 50, "by DFT, until clearly higher": 6}, "in_PBE0-D3(BJ)": {"bonds_to_the_centre": [{"ligand": "MeCp", "count": 1, "binds": "by 5 of its 5 possible donor atoms", "distances_Å": {"Co–C": [2.05, 2.072, 2.084, 2.085, 2.093]}, "sum_of_those_bonds'_orders": 1.04, "ligand's_intrinsic_charge_e": -0.37}, {"ligand": "CO", "count": 2, "distances_Å": {"Co–C": 1.721}, "bond_order": 0.97, "relaxed_force_constant_N_per_m": 358, "ligand's_intrinsic_charge_e": -0.14}], "angles_degrees": {"C–Co–C": [93], "C–Co–MeCp": [133, 134]}, "centre's_charge_e": {"intrinsic": 0.65, "Bader": 0.59}, "dipole_moment_D": 2.86, "highest_filled_level_eV": -6.0, "orbital_gap_eV": 5.15, "zero_point_energy_kJ_per_mol": 341.6, "entropy_at_298_K_J_per_mol_K": 431, "strongest_harmonic_infrared_bands_[cm⁻¹,km/mol]": [[593, 53], [657, 38], [840, 40], [2083, 935], [2131, 951]], "atoms_Å": "Co 0.000 0.000 0.000; C 1.752 -1.128 0.196; C 0.790 -1.527 1.156; C 0.975 -1.557 2.634; C -0.366 -2.004 0.447; C -0.131 -1.861 -0.928; C 1.170 -1.286 -1.085; H 2.731 -0.729 0.410; H 0.032 -1.397 3.157; H 1.680 -0.793 2.961; H 1.364 -2.530 2.945; H -1.266 -2.379 0.909; H -0.816 -2.102 -1.725; H 1.634 -1.035 -2.026; C -0.682 0.960 1.256; O -1.130 1.583 2.103; C -0.234 1.235 -1.180; O -0.381 2.052 -1.965"}}, {"species": "NH3", "name": "ammonia", "formula": "H3N", "smiles": "N", "spin": "singlet"}, {"species": "Co(NH2)(CO)2", "name": "amidodicarbonylcobalt", "formula": "C2H2CoNO2", "spin": "triplet", "⟨S²⟩_in_ωB97M-V": 2.055, "spins_tried": ["singlet", "triplet"], "electronic_energies_of_other_low_spins_over_this_one_kJ_per_mol": {"broken-symmetry singlet (a mixture of spins, with ⟨S²⟩ = 0.35 in ωB97M-V)": {"ωB97M-V": 19.8, "PBE0-D3(BJ)": 13.0, "r²SCAN-D4": -12.1, "ωB97M(2)": -87.1}}, "starts_relaxed": {"by the learned potential": 50, "by DFT, until clearly higher": 11}, "in_PBE0-D3(BJ)": {"bonds_to_the_centre": [{"ligand": "NH2", "count": 1, "distances_Å": {"Co–N": 1.824}, "bond_order": 0.63, "relaxed_force_constant_N_per_m": 319, "ligand's_intrinsic_charge_e": -0.56}, {"ligand": "CO", "count": 2, "distances_Å": {"Co–C": 1.845}, "bond_order": 0.71, "relaxed_force_constant_N_per_m": 195, "ligand's_intrinsic_charge_e": -0.17}], "angles_degrees": {"C–Co–C": [101], "C–Co–N": [130]}, "centre's_charge_e": {"intrinsic": 0.91, "Bader": 0.91}, "centre's_intrinsic_spin_population": 1.97, "dipole_moment_D": 0.14, "highest_filled_level_eV": -6.09, "orbital_gap_eV": 3.93, "zero_point_energy_kJ_per_mol": 104.2, "entropy_at_298_K_J_per_mol_K": 383, "strongest_harmonic_infrared_bands_[cm⁻¹,km/mol]": [[333, 64], [346, 45], [666, 66], [2110, 1211], [2172, 532]], "atoms_Å": "Co 0.000 0.000 0.000; N 0.793 -0.441 -1.582; H 1.262 -1.311 -1.784; H 0.839 0.144 -2.403; C -1.716 0.588 0.335; O -2.781 0.937 0.518; C 0.691 -0.019 1.711; O 1.142 -0.026 2.752"}}, {"species": "MeCpH", "name": "1-methylcyclopentadiene", "formula": "C6H8", "smiles": "CC1=CC=CC1", "spin": "singlet"}], "notes_on_the_results": {"doubts": ["ωB97M-V's reaction energy is 75 kJ/mol below CCSD(T)'s 258 (both electronic), so the main value is unsure.", "The reaction energy by ωB97M(2) lies 157 kJ/mol outside the range of ωB97M-V, PBE0-D3(BJ) and r²SCAN-D4. Either side may be wrong, as where one determinant describes a species badly.", "The methods disagree on the spin of Co(NH2)(CO)2: the broken-symmetry singlet (a mixture of spins, with ⟨S²⟩ = 0.35 in ωB97M-V) is lower in r²SCAN-D4 and ωB97M(2). Every value is for the triplet.", "CCSD(T) is unsure for Co(MeCp)(CO)2, whose T1 diagnostic is 0.042.", "CCSD(T) is unsure for Co(NH2)(CO)2, whose T1 diagnostic is 0.043.", "CCSD(T) is unsure for the saddle, whose T1 diagnostic is 0.043."]}, "run_times": ["search over shapes, conformers and spins, with the learned potential OrbMol-v2, 4 runs (4 to 18 atoms): 11 to 127 s each on 4 vCPUs (AMD EPYC).", "PBE0-D3(BJ) relaxations and vibrations, in the DFT code (18 atoms): 980 s on 8 vCPUs (AMD EPYC).", "single points in four functionals, with PBE0's charges and bond orders, in the DFT code, 2 runs (18 to 22 atoms): 410 to 622 s each on 8 vCPUs (AMD EPYC).", "PBE0-D3(BJ) relaxations and vibrations, in the DFT code, 3 runs (4 to 14 atoms): 7 to 1,680 s each on 4 vCPUs (AMD EPYC).", "single points in four functionals, with PBE0's charges and bond orders, in the DFT code, 4 runs (4 to 14 atoms): 15 to 160 s each on 4 vCPUs (AMD EPYC).", "CCSD(T) in a triple-zeta basis, and MP2 in a quadruple-zeta one, in the DFT code (18 atoms): 650 s on 32 vCPUs (AMD EPYC).", "CCSD(T) in a triple-zeta basis, and MP2 in a quadruple-zeta one, in the DFT code (4 atoms): 3 s on 4 vCPUs (AMD EPYC).", "CCSD(T) in a triple-zeta basis, and MP2 in a quadruple-zeta one, in the DFT code (8 atoms): 815 s on 8 vCPUs (AMD EPYC).", "CCSD(T) in a triple-zeta basis, and MP2 in a quadruple-zeta one, in the DFT code (14 atoms): 27 s on 16 vCPUs (AMD EPYC).", "search for the saddle point, with the learned potential OrbMol-v2 (22 atoms): 340 s on 4 vCPUs (AMD EPYC).", "PBE0-D3(BJ) saddle search and vibrations, in the DFT code (22 atoms): 1,202 s on 8 vCPUs (AMD EPYC).", "CCSD(T) in a triple-zeta basis, and MP2 in a quadruple-zeta one, in the DFT code (22 atoms): 44 s on one H200."]}